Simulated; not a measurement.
{"formula": "Ru2GeSi", "space_group": "Fm-3m", "property": "band gap", "method": {"name": "HSE06, without phonons or spin–orbit coupling", "program": "dft", "known_error": "In our tests HSE06 closed several narrow gaps, of up to 0.3 eV, and an optical one of 0.75 eV. A zero can also be false where the real crystal has a lower symmetry."}, "structure": {"cell": {"a": 5.925}, "sites": [["Ru", "8c", 0.25, 0.25, 0.25], ["Ge", "4a", 0, 0, 0], ["Si", "4b", 0.5, 0.5, 0.5]], "relaxed_in": "r²SCAN", "starting_structure": "a calculated one from the Alexandria database"}, "values": {"band_gap_eV": 0.0}, "measured": ["Measured on RuSi0.5Ge0.5 (alloy, P213): band gap 0.2 eV (electrical transport)."], "ground_state": {"method": "r²SCAN", "program": "dft", "energy_above_hull_meV_per_atom": 59, "band_gap_eV": 0.0, "magnetic_order": "none"}, "run_times": {"this_property": ["HSE06 single point with band energies (4 atoms, 7×7×7 k-mesh, bands at 6 k-points): 7 s on 16 vCPUs (Intel Xeon)."]}}